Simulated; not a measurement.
{"formula": "Mn2ScInO6", "space_group": "R3", "property": "effective masses", "method": {"name": "r²SCAN+U without spin–orbit coupling or phonons, as the bare bands' conductivity masses, averaged over each edge's carriers at 300 K", "program": "The DFT code and BoltzTraP2 26.3.1", "known_error": "We have no test on magnets, whose masses depend strongly on the functional and the U."}, "notes": ["A carrier's mass is the harmonic mean over directions.", "The distance to the next band is the least at one k-point, among the states within 0.1 eV of the edge.", "A density-of-states mass is that of one band with both spins which would hold as many carriers.", "Spin–orbit coupling on its heavy atoms can change the masses markedly.", "The moments are held in their order, which a real crystal may have lost at 300 K. Another order, even of nearly the same energy, can halve or double a heavy mass.", "These masses can depend strongly on the U, and with the same U two codes differed by a quarter in one of our tests. Real carriers in such a crystal may hop as small polarons, which are left out.", "Coordinates of k are in the reciprocal axes of the conventional cell.", "The remaining notes are on the crystal's structure and ground state.", "In our tests on oxides, the gap in r²SCAN with a U missed measured ones by 0.5 eV on average, and was about as often too wide as too narrow.", "r²SCAN+U can choose the wrong magnetic order, or give one to a crystal that really has none."], "caution": "Some of these results are doubtful; see the notes after them.", "values": {"electron_mass_mₑ": 1.8, "electron_masses_by_direction_mₑ": {"in the ab plane": 2.3, "along c": 1.3}, "electron_density_of_states_mass_mₑ": 4.0, "effective_density_of_conduction_states_at_300_K_per_cm3": 2e+20, "conduction_bottom_at": "near k = (0.38, −0.29, 0.89)", "distance_to_the_next_conduction_band_of_its_spin_eV": 0.48, "distance_to_the_conduction_bottom_of_the_other_spin_eV": 1.39, "hole_mass_mₑ": 1.2, "hole_masses_by_direction_mₑ": {"in the ab plane": 1.1, "along c": 1.5}, "hole_density_of_states_mass_mₑ": 2.1, "effective_density_of_valence_states_at_300_K_per_cm3": 7.7e+19, "valence_top_at": "zone-boundary point k = (0.5, 0, 0.5)", "distance_to_the_next_valence_band_of_its_spin_eV": 0.19, "distance_to_the_valence_top_of_the_other_spin_eV": 2.04}, "structure": {"cell": {"a": 5.246, "c": 14.067}, "sites": [["Mn", "3a", 0, 0, 0], ["Mn", "3a", 0, 0, 0.4871], ["Sc", "3a", 0, 0, 0.6983], ["In", "3a", 0, 0, 0.2081], ["O", "9b", 0.0086, 0.2935, 0.0876], ["O", "9b", 0.0046, 0.6251, 0.2627]], "relaxed_in": "r²SCAN+U (U = 1.7 eV on Mn)", "starting_structure": "a calculated one from the Alexandria database"}, "ground_state": {"method": "r²SCAN+U", "program": "dft", "energy_above_hull_meV_per_atom": 59, "magnetic_order": "ferromagnetic"}, "notes_on_the_results": {"notes": ["The gap of these bands, 0.74 eV, is well under HSE06's, 1.52, but HSE06 can overstate the gaps of such compounds, so either may be the nearer."]}, "run_times": {"this_property": ["r²SCAN+U single point with band energies, 6 runs (10 atoms, 432 k-points, spin-polarised): from 10 s (bands at 1 k-point) to 33 s (bands at 320 k-points) on 16 vCPUs (AMD EPYC), summing to 2.3 min.", "BoltzTraP2, band interpolation and Boltzmann transport (10 atoms, 4 bands, 585 irreducible k-points): 11 s on 4 vCPUs (AMD EPYC).", "Together these used 37 vCPU-minutes."]}}